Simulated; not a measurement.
{"formula": "KGaSnSe4", "space_group": "I222", "property": "relaxed structure and ground state", "method": {"name": "B3LYP", "program": "dft", "in_general": "The crystal is relaxed with density functional theory in a plane-wave PAW code, using B3LYP, a hybrid functional that was fitted to molecules, with a fifth of exact exchange, with spin. DFT starts from a learned potential's guess (PET-MAD or PET-OMat) where that lies near the starting structure, and from the starting structure too where the guess goes far. A few collinear magnetic orders are tried wherever a moment survives, and the relaxation keeps the starting symmetry unless such an order lowers it. All this is at 0 K, for perfectly ordered crystals, without zero-point energy, spin–orbit coupling, a Hubbard U or long-range dispersion forces. Here r²SCAN relaxes each crystal first and searches its magnetic orders. B3LYP then relaxes it again on a coarser k-mesh, and its energy is corrected to the usual mesh by the change that r²SCAN shows between the two. In HSE06, where we tested it, that leaves an error of about 2 meV per atom in an insulator, and up to 20 in a metal. Where both functionals give a crystal no moments and a gap of over 0.15 eV, and r²SCAN shows that the coarser mesh displaces its structure, that is corrected in the same way.", "caveats": ["The real crystal is tetragonal, of the TlSe type, with Ga and Sn mixed on one site and half its K sites empty. This is an ordered model of it, in I222."]}, "values": {"volume_Å3_per_atom": 35.78, "density_g_per_cm3": 3.6, "formation_energy_eV_per_atom": -0.83, "band_gap_eV": 3.1, "least_direct_gap_eV": 3.1, "magnetic_order": "none"}, "structure": {"cell": {"a": 6.593, "b": 8.804, "c": 8.63}, "sites": [["K", "2a", 0, 0, 0], ["Ga", "2c", 0, 0, 0.5], ["Sn", "2d", 0, 0.5, 0], ["Se", "8k", 0.238, 0.1544, 0.6528]], "relaxed_in": "B3LYP", "starting_structure": "a guess, made by ordering the partly filled sites of an entry of the Crystallography Open Database", "before_relaxation": {"space_group": "I222", "cell": {"a": 6.403, "b": 8.186, "c": 8.186}, "sites": [["K", "2a", 0, 0, 0], ["Ga", "2c", 0, 0, 0.5], ["Sn", "2d", 0, 0.5, 0], ["Se", "8k", 0.235, 0.1625, 0.6625]]}}, "notes_on_the_results": {"notes": ["Relaxed KGaSnSe₄: space group I222, 7 atoms in the primitive cell, 35.78 Å³ per atom, 3.60 g/cm³", "Neighbours: K has 8 Se (4 at 3.65 and 4 at 3.74 Å). Ga has 4 Se at 2.46 Å [GaSe₄ tetrahedron, angles 101 to 115°]. Sn has 4 Se at 2.56 Å [SnSe₄ tetrahedron, angles 95 to 118°]. Se has 1 Ga at 2.46 Å, 1 Sn at 2.56 Å (Ga–Se–Sn 82°) and 2 K at 3.65 and 3.74 Å. The shortest Ga–Sn distance is 3.30 Å.", "Formation energy: −0.830 eV per atom, from bcc K (space group Im-3m), α-Ga (space group Cmce), grey Sn (space group Fd-3m) and trigonal Se (space group P3_121).", "Magnetism: no moments.", "r²SCAN had relaxed the crystal to 31.82 Å³ per atom.", "Band gap (B3LYP): 3.10 eV, direct, at the zone-boundary point k = (0, 1, 0). On this structure r²SCAN's gap is 2.17 eV, and direct. Here k is in the reciprocal axes of the conventional cell."]}, "run_times": {"this_calculation": ["The learned potential PET-MAD, first guess at the structure, which DFT may not use (7 atoms): 12 s on 4 vCPUs (AMD EPYC).", "r²SCAN single point, 4 runs (7 atoms): from 4 s (3×3×3 k-mesh) to 12 s (192 k-points) on 4 vCPUs (AMD EPYC), summing to 37 s.", "r²SCAN relaxation (7 atoms, 45 k-points, 5 steps): 14 s on 4 vCPUs (AMD EPYC).", "B3LYP relaxation (7 atoms, 3×3×3 k-mesh, 5 steps): 55 s on 16 vCPUs (Intel Xeon).", "r²SCAN single point with band energies, 2 runs (7 atoms, 45 k-points): 6 s (bands at 4 k-points) and 13 s (bands at 51 k-points) on 4 vCPUs (AMD EPYC).", "B3LYP single point with band energies (7 atoms, 45 k-points, bands at 5 k-points): 34 s on 16 vCPUs (Intel Xeon).", "Together these used 29 vCPU-minutes."]}}